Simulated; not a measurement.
{"material": "amorphous Ga₀.₆P₀.₄O₁.₉ on GaN", "family": "amorphous insulators on GaN and silicon carbide", "design": {"channel": "GaN", "host": "Ga", "guest": "P", "share": 0.4, "nitrogen": 0}, "what": "one cell of amorphous Ga₀.₆P₀.₄O₁.₉", "formula": "Ga24O76P16", "method": "Quenched from the melt with the learned potential PET-MAD, which also gave the vibrations, and relaxed with its cell in r²SCAN (our DFT code). The gap with vibrations is from one snapshot, so its difference from the gap at rest is noisy. A gap is at Γ. It passes over one filled level for every 20 anions, and up to as many empty ones that are spread over fewer than ten atoms. The optical permittivity is from r²SCAN in VASP.", "check_against_measurements": {"summary": "Barriers for holes were compared with 18 photoemission values from three groups, mostly of simple oxides on GaN. A change of insulator within one group's values was 0.63 eV off, against 1.03 eV for predicting no change, but among the metal oxides alone it was hardly better than predicting no change. Barriers for electrons failed the same check (1.6 eV off, no better than no change), and oxynitrides, the interface's own dipole and the other properties are unchecked.", "properties": {"barrier for holes": {"bar": "missed, with an error in a change of 0.63 eV, where 0.5 was allowed and predicting no change gives 1.03", "least_change_taken_as_resolved": "0.65 eV"}}, "failed": {"barrier for electrons": "an error in a change of 1.63 eV, against a bar of 0.50 and 1.60 for predicting no change"}}, "known_limit": "Against 12 measured cases on GaN and SiC, ten of this method's conduction edges were within about 0.8 eV, as often high as low. MgO's was about 3 eV too low, and that of an oxide of Al and Ti 1.5 eV too high. So a change in the barrier for electrons between insulators was no better than predicting none.", "caveats": ["By our own rule, a cell is partly crystallised if its cations' strongest Bragg peak is over half a perfect crystal's. Glassy ones have 0.15 to 0.4 of it, and some lie between.", "The hybrid's gaps of these glasses can miss those of real films by about 2 eV either way. Silica's is 9.9 eV against a measured 8.9 (Afanas'ev and Stesmans, 2000), and MgO's barriers on GaN are 2.3 eV for holes and 0.1 for electrons, against a measured 1.2 and 2.8 (Supardan and colleagues, 2019)."], "quench_ps": 14.7, "partly_crystallised": false, "density_g_cm3": 3.389, "optical_permittivity_zz": 2.553, "gap_ev": {"r2scan": 3.657, "hse06": 4.859, "dielectric_dependent_pbe0": 7.105, "dielectric_dependent_pbe0_with_vibrations": 6.912}, "cations": {"Ga": {"anions_around": 4.208, "median_bond_angstrom": 1.85}, "P": {"anions_around": 4.0, "median_bond_angstrom": 1.534}}, "largest_force_left_ev_angstrom": 0.233, "structure_from_learned_potential": {"lattice_angstrom": [[11.888, 0.0, 0.0], [0.0, 11.888, 0.0], [0.0, 0.0, 11.888]], "sites_fractional": [["Ga", 0.0361, 0.2221, 0.5413], ["O", 0.1675, 0.6748, 0.7672], ["O", 0.4094, 0.5523, 0.0974], ["O", 0.3168, 0.579, 0.5755], ["O", 0.7152, 0.1851, 0.7226], ["O", 0.9557, 0.9429, 0.9479], ["Ga", 0.7216, 0.8451, 0.8528], ["Ga", 0.9772, 0.0947, 0.2053], ["O", 0.6855, 0.9876, 0.7915], ["P", 0.0402, 0.9982, 0.4388], ["O", 0.4659, 0.3603, 0.1616], ["O", 0.2043, 0.2861, 0.819], ["P", 0.4612, 0.4412, 0.0602], ["P", 0.4576, 0.7986, 0.2344], ["O", 0.3009, 0.0745, 0.2035], ["O", 0.7145, 0.088, 0.4377], ["O", 0.6727, 0.3337, 0.4753], ["P", 0.8521, 0.6323, 0.0881], ["O", 0.7939, 0.0195, 0.6168], ["O", 0.4254, 0.9789, 0.6811], ["Ga", 0.6547, 0.773, 0.5395], ["Ga", 0.0758, 0.5846, 0.6825], ["O", 0.3071, 0.1991, 0.3937], ["O", 0.3283, 0.5486, 0.828], ["Ga", 0.3984, 0.705, 0.6149], ["Ga", 0.8749, 0.8896, 0.0759], ["O", 0.738, 0.8785, 0.0061], ["O", 0.595, 0.7664, 0.8805], ["O", 0.9322, 0.6254, 0.726], ["O", 0.4378, 0.426, 0.6618], ["O", 0.5155, 0.2145, 0.5706], ["O", 0.7785, 0.4829, 0.8237], ["O", 0.7967, 0.355, 0.9988], ["O", 0.5669, 0.3602, 0.8134], ["P", 0.2822, 0.6686, 0.8261], ["P", 0.7651, 0.0685, 0.7377], ["O", 0.5662, 0.778, 0.1648], ["O", 0.247, 0.479, 0.3247], ["O", 0.4637, 0.482, 0.4563], ["Ga", 0.4232, 0.4295, 0.8188], ["Ga", 0.8936, 0.4505, 0.9171], ["O", 0.2991, 0.3699, 0.5242], ["P", 0.2172, 0.156, 0.147], ["O", 0.0176, 0.3685, 0.8724], ["O", 0.3543, 0.7869, 0.1576], ["O", 0.8819, 0.1357, 0.9891], ["P", 0.4512, 0.9367, 0.556], ["Ga", 0.8042, 0.2332, 0.0929], ["O", 0.0759, 0.067, 0.5429], ["O", 0.291, 0.0449, 0.8315], ["Ga", 0.5425, 0.6134, 0.4102], ["Ga", 0.6326, 0.7581, 0.0286], ["P", 0.0953, 0.3411, 0.7737], ["P", 0.8838, 0.7365, 0.679], ["O", 0.0355, 0.263, 0.6894], ["Ga", 0.3009, 0.6612, 0.088], ["O", 0.0625, 0.0731, 0.3391], ["O", 0.8813, 0.1902, 0.5194], ["P", 0.9493, 0.0642, 0.9116], ["Ga", 0.57, 0.2434, 0.7155], ["Ga", 0.7848, 0.6476, 0.3373], ["O", 0.1535, 0.6746, 0.3508], ["Ga", 0.3614, 0.2218, 0.5319], ["O", 0.2713, 0.1873, 0.0329], ["O", 0.0805, 0.8789, 0.4314], ["O", 0.8523, 0.4122, 0.4041], ["O", 0.1343, 0.4472, 0.7142], ["O", 0.6573, 0.1915, 0.0904], ["O", 0.6699, 0.735, 0.3906], ["O", 0.8542, 0.8162, 0.777], ["O", 0.6954, 0.3461, 0.2692], ["O", 0.1927, 0.2639, 0.2123], ["O", 0.9329, 0.5538, 0.0255], ["O", 0.2994, 0.147, 0.6504], ["O", 0.1822, 0.5975, 0.1571], ["O", 0.5388, 0.6702, 0.5613], ["P", 0.3794, 0.4681, 0.5528], ["O", 0.8143, 0.583, 0.2026], ["O", 0.0786, 0.3329, 0.4441], ["P", 0.824, 0.0793, 0.5012], ["P", 0.3685, 0.0844, 0.7392], ["O", 0.5799, 0.4708, 0.0182], ["O", 0.5771, 0.9081, 0.56], ["O", 0.4578, 0.9158, 0.2885], ["O", 0.1079, 0.0943, 0.117], ["O", 0.8995, 0.9668, 0.199], ["O", 0.4502, 0.7018, 0.323], ["O", 0.8999, 0.2227, 0.2081], ["O", 0.5252, 0.1717, 0.3149], ["O", 0.3744, 0.8371, 0.5357], ["O", 0.3648, 0.7431, 0.7583], ["O", 0.424, 0.0332, 0.477], ["O", 0.9008, 0.9891, 0.4465], ["O", 0.3943, 0.3842, 0.9644], ["Ga", 0.204, 0.1552, 0.9025], ["Ga", 0.9895, 0.4851, 0.4245], ["O", 0.9137, 0.7434, 0.1099], ["O", 0.046, 0.5024, 0.2823], ["O", 0.4632, 0.1554, 0.7882], ["O", 0.7431, 0.647, 0.0203], ["Ga", 0.6784, 0.4147, 0.9131], ["O", 0.0625, 0.108, 0.8753], ["Ga", 0.2125, 0.3266, 0.354], ["Ga", 0.6052, 0.1989, 0.4436], ["P", 0.159, 0.566, 0.2801], ["Ga", 0.0401, 0.7224, 0.4586], ["O", 0.9715, 0.7866, 0.5988], ["O", 0.9136, 0.6429, 0.4121], ["O", 0.0702, 0.5757, 0.5302], ["O", 0.2715, 0.7127, 0.9458], ["Ga", 0.3999, 0.0687, 0.3191], ["O", 0.77, 0.715, 0.6183], ["O", 0.8836, 0.0724, 0.7902], ["P", 0.7279, 0.4012, 0.3799], ["Ga", 0.5802, 0.2613, 0.1944], ["O", 0.6789, 0.5252, 0.3817]]}, "structure_after_r2scan": {"lattice_angstrom": [[12.067, 0.569, -0.029], [0.569, 11.473, -0.163], [-0.029, -0.163, 12.01]], "sites_fractional": [["Ga", 0.0309, 0.2148, 0.5348], ["O", 0.1869, 0.6537, 0.7554], ["O", 0.3921, 0.5356, 0.1186], ["O", 0.331, 0.6064, 0.555], ["O", 0.7126, 0.218, 0.6964], ["O", 0.9021, 0.9555, 0.9471], ["Ga", 0.7117, 0.8782, 0.8462], ["Ga", 0.9809, 0.0975, 0.209], ["O", 0.6877, 0.0289, 0.7923], ["P", 0.0441, 0.9822, 0.4457], ["O", 0.5177, 0.3746, 0.1874], ["O", 0.1676, 0.255, 0.82], ["P", 0.4744, 0.4358, 0.0811], ["P", 0.44, 0.7934, 0.2202], ["O", 0.3187, 0.067, 0.1891], ["O", 0.7173, 0.0655, 0.4625], ["O", 0.6962, 0.3977, 0.553], ["P", 0.8275, 0.6432, 0.0863], ["O", 0.8252, 0.0318, 0.6371], ["O", 0.4686, 0.0378, 0.6901], ["Ga", 0.6654, 0.7611, 0.5406], ["Ga", 0.0861, 0.5732, 0.6794], ["O", 0.318, 0.1957, 0.3869], ["O", 0.3235, 0.4934, 0.8291], ["Ga", 0.4163, 0.7095, 0.6304], ["Ga", 0.8348, 0.9141, 0.0828], ["O", 0.7065, 0.9014, 0.0035], ["O", 0.5908, 0.7973, 0.8547], ["O", 0.9451, 0.6216, 0.7373], ["O", 0.473, 0.4612, 0.636], ["O", 0.5261, 0.2415, 0.553], ["O", 0.7522, 0.5063, 0.8147], ["O", 0.7947, 0.3739, 0.9864], ["O", 0.5685, 0.3678, 0.8093], ["P", 0.2919, 0.6263, 0.8266], ["P", 0.7643, 0.1053, 0.7387], ["O", 0.5285, 0.7978, 0.1298], ["O", 0.2433, 0.4554, 0.3063], ["O", 0.4677, 0.4872, 0.4274], ["Ga", 0.4227, 0.3669, 0.8539], ["Ga", 0.8749, 0.4772, 0.8984], ["O", 0.3173, 0.3903, 0.5237], ["P", 0.2124, 0.1278, 0.1392], ["O", 0.9989, 0.3872, 0.8549], ["O", 0.326, 0.7823, 0.1644], ["O", 0.9411, 0.1632, 0.0008], ["P", 0.4806, 0.9574, 0.5797], ["Ga", 0.8325, 0.2621, 0.0892], ["O", 0.0805, 0.0553, 0.5462], ["O", 0.2961, 0.0421, 0.802], ["Ga", 0.5483, 0.6153, 0.4006], ["Ga", 0.6096, 0.7805, 0.0038], ["P", 0.0753, 0.3321, 0.7643], ["P", 0.8832, 0.73, 0.6814], ["O", 0.0093, 0.2624, 0.6796], ["Ga", 0.2817, 0.6506, 0.0933], ["O", 0.0552, 0.0564, 0.3459], ["O", 0.8797, 0.1854, 0.5039], ["P", 0.9443, 0.0679, 0.9126], ["Ga", 0.5968, 0.3481, 0.656], ["Ga", 0.7855, 0.6372, 0.3304], ["O", 0.1397, 0.658, 0.344], ["Ga", 0.3736, 0.2349, 0.5229], ["O", 0.243, 0.154, 0.0188], ["O", 0.0923, 0.8573, 0.4416], ["O", 0.8592, 0.4008, 0.4271], ["O", 0.1337, 0.422, 0.7028], ["O", 0.7012, 0.1949, 0.1012], ["O", 0.6711, 0.735, 0.3888], ["O", 0.8403, 0.8209, 0.7708], ["O", 0.6856, 0.2956, 0.3668], ["O", 0.1754, 0.2429, 0.2022], ["O", 0.9156, 0.577, 0.011], ["O", 0.2989, 0.163, 0.6297], ["O", 0.1637, 0.5847, 0.1488], ["O", 0.5467, 0.6726, 0.5514], ["P", 0.3974, 0.4861, 0.5333], ["O", 0.8069, 0.574, 0.1918], ["O", 0.0845, 0.3196, 0.4426], ["P", 0.8312, 0.0706, 0.5125], ["P", 0.3622, 0.1192, 0.7334], ["O", 0.5663, 0.4882, 0.0166], ["O", 0.6024, 0.9078, 0.5845], ["O", 0.4399, 0.9018, 0.2976], ["O", 0.1156, 0.0511, 0.1338], ["O", 0.8795, 0.9937, 0.1976], ["O", 0.4663, 0.6842, 0.2901], ["O", 0.9171, 0.2463, 0.2119], ["O", 0.5375, 0.1448, 0.3012], ["O", 0.3976, 0.8664, 0.5879], ["O", 0.3867, 0.6896, 0.7766], ["O", 0.4561, 0.0393, 0.4821], ["O", 0.91, 0.9698, 0.4592], ["O", 0.4226, 0.3452, 0.0044], ["Ga", 0.1823, 0.1158, 0.8886], ["Ga", 0.9918, 0.4733, 0.423], ["O", 0.8673, 0.7599, 0.1263], ["O", 0.0423, 0.4822, 0.2773], ["O", 0.4083, 0.218, 0.7981], ["O", 0.7168, 0.6561, 0.0223], ["Ga", 0.6668, 0.435, 0.908], ["O", 0.0589, 0.0421, 0.8601], ["Ga", 0.2042, 0.3082, 0.3386], ["Ga", 0.6057, 0.179, 0.4342], ["P", 0.1479, 0.5478, 0.2696], ["Ga", 0.0357, 0.7099, 0.4596], ["O", 0.9659, 0.7774, 0.6017], ["O", 0.9124, 0.6354, 0.4066], ["O", 0.071, 0.5631, 0.5288], ["O", 0.2689, 0.677, 0.9443], ["Ga", 0.4052, 0.0631, 0.3155], ["O", 0.7809, 0.6925, 0.6165], ["O", 0.8654, 0.1254, 0.8156], ["P", 0.7343, 0.4, 0.4335], ["Ga", 0.6069, 0.2406, 0.2052], ["O", 0.6864, 0.5142, 0.3738]]}, "run_times": ["r²SCAN and HSE06 on the channel's crystal in our DFT code (4 atoms): 11 s on 16 vCPUs (Intel Xeon).", "melt, quench and vibrations of the glass with PET-MAD, 6 runs (116 atoms): 2,805 to 2,894 s each on 4 vCPUs (AMD EPYC).", "r²SCAN relaxation of the glass in our DFT code, 6 runs (116 atoms): 297 to 916 s each on 16 vCPUs (AMD EPYC, Intel Xeon).", "levels of the glass in our DFT code, once with HSE06 and twice with dielectric-dependent PBE0, 6 runs (116 atoms): 390 to 702 s each on 16 vCPUs (AMD EPYC, Intel Xeon).", "melt and quench of the insulator on the channel with PET-MAD, 10 runs (299 atoms): 744 to 16,511 s each on 16 vCPUs (AMD EPYC, Intel Xeon).", "r²SCAN relaxation of the stack in our DFT code, 10 runs (389 atoms): 490 to 1,019 s each on 16 vCPUs (AMD EPYC, Intel Xeon)."]}